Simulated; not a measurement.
{"formula": "Ca2FeTa2O8", "space_group": "C2/c", "property": "orbital make-up of the electronic states", "method": {"name": "r²SCAN+U (U = 2.5 eV on Fe), with Löwdin's projections of the states", "program": "our DFT code", "known_error": "In our tests on eleven compounds of Cr to Ni, VASP's U, which acts on other orbitals than our DFT code's, gave the d states 1 to 9 points more of the valence edge, in one made the lowest empty state another band's, and moved the d states' centre up by up to 0.4 eV and the anion's p down by up to 0.6 in the five where those were compared, while another choice of orbitals often changes a share by 10 to 60% of itself."}, "notes": ["Our DFT code projects the states on free atoms' orbitals, made orthogonal by Löwdin's method, and our own script averages over energy, so counts and shares are approximate.", "A shell's centre is the mean energy of the middle 80% of its filled states, over all its element's atoms, and its marks are the means around their 10% and 90% points. Its count includes its share of the bonds, so a formally empty shell has one too.", "What a shell has below the lowest energy that is counted, as in the 2s bands of N, O and F, is left out, so its count can be short.", "Energies are from the valence-band top, and states are counted down to −12 eV. A shell may have gaps between its marks, so its centre is a mean and needn't be a level. Weight in a distant band can pull a mark far out, and the centre too.", "The U lowers the filled states of the shell that it acts on and raises the empty ones, so these figures depend on its size.", "The shares of the highest filled and the lowest empty state are means over any states that are degenerate with them. Those within 0.3 eV can differ, since a flatter band nearby can outweigh that state.", "The rest of the states lies in shells that aren't named, such as most elements' outer s, or in no orbital, as between the atoms. Most metals' empty p shells aren't projected on, so their neighbours' counts and shares take in part of that weight.", "The empty d shell of Ca is projected on for the shares, and not for the counts.", "The d shell of Ca is wide enough to take in part of the neighbours' states, so its weight in the filled states can be too high.", "These states are calculated without spin–orbit coupling, which would split Ta 5d.", "The remaining notes are on the crystal's structure and ground state.", "In our tests on oxides, the gap in r²SCAN with a U missed measured ones by 0.5 eV on average, and was about as often too wide as too narrow.", "r²SCAN+U can choose the wrong magnetic order, or give one to a crystal that really has none."], "caution": "The crystal's structure or ground state is in some doubt; see the notes after the results.", "structure": {"cell": {"a": 18.785, "b": 6.399, "c": 5.393, "beta": 92.19}, "sites": [["Ca", "8f", 0.2086, 0.1717, 0.2443], ["Fe", "4e", 0, 0.1407, 0.25], ["Ta", "8f", 0.1126, 0.3538, 0.7467], ["O", "8f", 0.0576, 0.1523, 0.5754], ["O", "8f", 0.0707, 0.3801, 0.0783], ["O", "8f", 0.1827, 0.439, 0.4894], ["O", "8f", 0.1852, 0.1565, 0.8376]], "relaxed_in": "r²SCAN+U (U = 2.5 eV on Fe)", "starting_structure": "a calculated one from the Materials Project"}, "values": {"filled_shells": {"Fe 3d": {"electrons_per_atom": 6.1, "centre_eV": -3.28, "lower_mark_eV": -5.8, "upper_mark_eV": -0.3}, "Ta 5d": {"electrons_per_atom": 2.4, "centre_eV": -5.04, "lower_mark_eV": -6.1, "upper_mark_eV": -3.1}, "O 2p": {"electrons_per_atom": 5.1, "centre_eV": -3.69, "lower_mark_eV": -5.8, "upper_mark_eV": -2.0}}, "shares_within_0.3_eV_of_the_valence_band_top_percent": {"Fe 3d": 91, "O 2p": 7, "Ta 5d": 2, "the rest": 1}, "shares_within_0.3_eV_of_the_conduction_band_bottom_percent": {"Ta 5d": 56, "Fe 3d": 25, "O 2p": 11, "Ca 3d": 3, "the rest": 6}, "shares_of_the_highest_filled_state_percent": {"Fe 3d": 93, "O 2p": 5, "Ta 5d": 1, "the rest": 1}, "shares_of_the_lowest_empty_state_percent": {"Ta 5d": 48, "Fe 3d": 36, "O 2p": 6, "Ca 3d": 1, "the rest": 10}, "other_spins_edge_below_the_valence_band_top_eV": 1.04, "other_spins_edge_above_the_conduction_band_bottom_eV": 0.22, "top_and_bottom_have_opposite_spins": false}, "ground_state": {"method": "r²SCAN+U", "program": "our DFT code", "energy_above_hull_meV_per_atom": 95, "magnetic_order": "ferromagnetic", "kind_of_order_is_decided_in_this_method": false}, "notes_on_the_results": {"notes": ["The remaining notes are on the crystal's structure and ground state.", "The lowest calculated mixture of competing phases rests on the fitted energy of Fe, with which that metal's compounds are usually off by 0.1 eV for each of its atoms, and seldom by over 0.3. Alloys and other metal-rich compounds of Fe are left out in r²SCAN+U, and one of them might lower the mixture.", "The magnetic order is undecided, since the lowest states are too close to rank with confidence.", "The gap depends on the order: in r²SCAN+U and on the same k-points, another state, with opposed spins and no net moment, has a gap that is 0.10 eV wider.", "The electrons with a U may settle in several states, and this is the lowest that a search found in this cell."]}, "run_times": {"this_property": ["Our DFT code, r²SCAN+U single point with density of states, 2 runs (26 atoms, 80 k-points, 891-point k-mesh for the density of states, spin-polarised): 3.9 to 7.8 min each on 16 vCPUs (AMD EPYC).", "Of these, the runs added for the analysis of the shells (methods run: r²SCAN+U) used 62 vCPU-minutes.", "Of these, the runs added for the analysis of the band edges (methods run: r²SCAN+U) used 2.1 vCPU-hours.", "A calculation may also rest on runs that weren't added for it."]}}